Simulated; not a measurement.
{"formula": "Ce6Mg23C", "space_group": "Fm-3m", "property": "plasma frequency and Fermi velocity", "method": {"name": "r²SCAN", "program": "The DFT code and BoltzTraP2 26.3.1", "known_error": "In our tests on 28 metals, its plasma frequencies missed the measured ones by 13% in the median and were mostly too high, most of all in the magnets Fe and FeSn, at 1.7 and 2.6 times the measured."}, "notes": ["BoltzTraP2 interpolated the bands from 195 irreducible k-points. The sums over the Fermi surface are at 300 K, without spin–orbit coupling. The plasma frequency is Drude's, unscreened. All electrons are taken to have one mean free path λ, which isn't calculated. Correlations that make electrons heavier are left out.", "These are the figures of the magnetic order that is given, and can change much with that order.", "Where Ce's 4f states lie at the Fermi level, their correlation can make the real velocity and plasma frequency far lower.", "The remaining notes are on the crystal's structure and ground state.", "r²SCAN leaves the 4f electron of trivalent Ce at the Fermi level, which can make an insulator a metal. A partly filled 4f shell has several states in r²SCAN, and a calculation can end in one that is up to 0.1 eV per atom above the lowest.", "r²SCAN can give a metal moments that are too large, or that the real one lacks, and can choose the wrong order."], "caution": "The crystal's structure or ground state is in some doubt; see the notes after the results.", "structure": {"cell": {"a": 14.461}, "sites": [["Ce", "24e", 0.3184, 0, 0], ["Mg", "4a", 0, 0, 0], ["Mg", "24d", 0, 0.25, 0.25], ["Mg", "32f", 0.1205, 0.1205, 0.1205], ["Mg", "32f", 0.3272, 0.3272, 0.3272], ["C", "4b", 0.5, 0.5, 0.5]], "relaxed_in": "r²SCAN", "starting_structure": "a measured one from the Crystallography Open Database"}, "values": {"plasma_frequency_eV": 1.6, "rms_fermi_velocity_1e5_m_per_s": 1.97, "resistivity_times_mean_free_path_1e-16_ohm_m2": 43.6, "spin_polarisation_of_current_percent": -1}, "ground_state": {"method": "r²SCAN", "program": "dft", "energy_above_hull_meV_per_atom": 0, "magnetic_order": "ferromagnetic", "kind_of_order_is_decided_in_this_method": false}, "notes_on_the_results": {"notes": ["The mean plasma frequency is 1.12 eV for the majority spin and 1.14 eV for the minority spin, which add in squares. In these sums the two spins have 0.25 and 0.38 states per eV and atom, with root-mean-square velocities of 2.21 and 1.80 × 10⁵ m/s. With one relaxation time, the current's spin polarisation is 1%, in favour of the minority spin.", "The remaining notes are on the crystal's structure and ground state.", "The magnetic order is undecided, since the lowest states are too close to rank with confidence."]}, "run_times": {"this_property": ["r²SCAN single point with band energies, 9 runs (30 atoms, 128 k-points, spin-polarised): from 66 s (bands at 10 k-points) to 6.8 min (bands at 320 k-points) on 16 vCPUs (AMD EPYC), summing to 34 min.", "BoltzTraP2, band interpolation and Boltzmann transport, 5 runs (30 atoms): from 4 s (32 bands, 10 irreducible k-points) to 9 s (33 bands, 195 irreducible k-points) on 4 vCPUs (AMD EPYC), summing to 30 s.", "Together these used 9.2 vCPU-hours."]}}